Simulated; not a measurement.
{"material": "amorphous Lu₀.₈Hf₀.₂O₁.₆ on GaN", "family": "amorphous insulators on GaN and silicon carbide", "design": {"channel": "GaN", "host": "Lu", "guest": "Hf", "share": 0.2, "nitrogen": 0}, "what": "one periodic stack of amorphous Lu₀.₈Hf₀.₂O₁.₆ and GaN(0001), with two interfaces", "formula": "Ga120Hf8Lu32H18N120O73", "method": "Quenched from the melt with the learned potential PET-MAD, and partly relaxed in r²SCAN with the channel's inner planes held. The barriers use this stack's line-up, HSE06 edges for the channel, and dielectric-dependent PBE0 edges for the vibrating glass. The channel is two mirrored halves, whose backs are capped with hydrogen and face each other across a gap.", "check_against_measurements": {"summary": "Barriers for holes were compared with 18 photoemission values from three groups, mostly of simple oxides on GaN. A change of insulator within one group's values was 0.63 eV off, against 1.03 eV for predicting no change, but among the metal oxides alone it was hardly better than predicting no change. Barriers for electrons failed the same check (1.6 eV off, no better than no change), and oxynitrides, the interface's own dipole and the other properties are unchecked.", "properties": {"barrier for holes": {"bar": "missed, with an error in a change of 0.63 eV, where 0.5 was allowed and predicting no change gives 1.03", "least_change_taken_as_resolved": "0.65 eV"}}, "failed": {"barrier for electrons": "an error in a change of 1.63 eV, against a bar of 0.50 and 1.60 for predicting no change"}}, "caveats": ["The hybrid's gaps of these glasses can miss those of real films by about 2 eV either way. Silica's is 9.9 eV against a measured 8.9 (Afanas'ev and Stesmans, 2000), and MgO's barriers on GaN are 2.3 eV for holes and 0.1 for electrons, against a measured 1.2 and 2.8 (Supardan and colleagues, 2019)."], "caution": "Some of these results are doubtful; see the notes after them.", "quench_ps": 13.8, "barriers_ev": {"electrons": 1.694, "holes": 0.966}, "r2scan_gap_at_one_k_point_ev": 2.25, "largest_force_left_ev_angstrom": 0.038, "structure_from_learned_potential": {"lattice_angstrom": [[9.567, 5.524, 0.0], [-9.567, 5.524, 0.0], [0.0, 0.0, 44.959]], "sites_fractional": [["Ga", 0.9946, 0.5005, 0.6225], ["Ga", 0.1545, 0.8286, 0.6215], ["Ga", 0.9947, 0.999, 0.6251], ["Ga", 0.1621, 0.3355, 0.6246], ["Ga", 0.3292, 0.6682, 0.6234], ["Ga", 0.3278, 0.1641, 0.6154], ["Ga", 0.4936, 0.4995, 0.6253], ["Ga", 0.6616, 0.8343, 0.6243], ["Ga", 0.4989, 0.0009, 0.6227], ["Ga", 0.6621, 0.334, 0.6255], ["Ga", 0.8282, 0.6686, 0.6238], ["Ga", 0.8288, 0.1691, 0.6241], ["N", 0.162, 0.6655, 0.6086], ["N", 0.3281, 0.997, 0.6089], ["N", 0.1617, 0.1671, 0.6101], ["N", 0.3298, 0.5002, 0.6099], ["N", 0.4968, 0.8342, 0.6091], ["N", 0.4956, 0.3336, 0.6102], ["N", 0.6591, 0.6649, 0.6102], ["N", 0.8299, 0.0022, 0.6102], ["N", 0.6633, 0.17, 0.6097], ["N", 0.8251, 0.4997, 0.6096], ["N", 0.9917, 0.8344, 0.6086], ["N", 0.9957, 0.3324, 0.6093], ["Ga", 0.1663, 0.6659, 0.5657], ["Ga", 0.3331, 0.9978, 0.565], ["Ga", 0.1636, 0.1667, 0.5656], ["Ga", 0.3332, 0.5001, 0.5665], ["Ga", 0.5, 0.833, 0.566], ["Ga", 0.5021, 0.3359, 0.5657], ["Ga", 0.6658, 0.6667, 0.5667], ["Ga", 0.8326, 0.0002, 0.5667], ["Ga", 0.667, 0.1677, 0.5663], ["Ga", 0.8323, 0.5002, 0.5664], ["Ga", 0.9983, 0.8334, 0.5658], ["Ga", 0.9993, 0.333, 0.5662], ["N", 0.0, 0.5, 0.5521], ["N", 0.1667, 0.8333, 0.5521], ["N", 0.0, 0.0, 0.5521], ["N", 0.1667, 0.3333, 0.5521], ["N", 0.3333, 0.6667, 0.5521], ["N", 0.3333, 0.1667, 0.5521], ["N", 0.5, 0.5, 0.5521], ["N", 0.6667, 0.8333, 0.5521], ["N", 0.5, 0.0, 0.5521], ["N", 0.6667, 0.3333, 0.5521], ["N", 0.8333, 0.6667, 0.5521], ["N", 0.8333, 0.1667, 0.5521], ["Ga", 0.0, 0.5, 0.5085], ["Ga", 0.1667, 0.8333, 0.5085], ["Ga", 0.0, 0.0, 0.5085], ["Ga", 0.1667, 0.3333, 0.5085], ["Ga", 0.3333, 0.6667, 0.5085], ["Ga", 0.3333, 0.1667, 0.5085], ["Ga", 0.5, 0.5, 0.5085], ["Ga", 0.6667, 0.8333, 0.5085], ["Ga", 0.5, 0.0, 0.5085], ["Ga", 0.6667, 0.3333, 0.5085], ["Ga", 0.8333, 0.6667, 0.5085], ["Ga", 0.8333, 0.1667, 0.5085], ["N", 0.1667, 0.6667, 0.4943], ["N", 0.3333, 1.0, 0.4943], ["N", 0.1667, 0.1667, 0.4943], ["N", 0.3333, 0.5, 0.4943], ["N", 0.5, 0.8333, 0.4943], ["N", 0.5, 0.3333, 0.4943], ["N", 0.6667, 0.6667, 0.4943], ["N", 0.8333, 1.0, 0.4943], ["N", 0.6667, 0.1667, 0.4943], ["N", 0.8333, 0.5, 0.4943], ["N", 0.0, 0.8333, 0.4943], ["N", 1.0, 0.3333, 0.4943], ["Ga", 0.1667, 0.6667, 0.4508], ["Ga", 0.3333, 1.0, 0.4508], ["Ga", 0.1667, 0.1667, 0.4508], ["Ga", 0.3333, 0.5, 0.4508], ["Ga", 0.5, 0.8333, 0.4508], ["Ga", 0.5, 0.3333, 0.4508], ["Ga", 0.6667, 0.6667, 0.4508], ["Ga", 0.8333, 1.0, 0.4508], ["Ga", 0.6667, 0.1667, 0.4508], ["Ga", 0.8333, 0.5, 0.4508], ["Ga", 0.0, 0.8333, 0.4508], ["Ga", 1.0, 0.3333, 0.4508], ["N", 0.0, 0.5, 0.4365], ["N", 0.1667, 0.8333, 0.4365], ["N", 0.0, 0.0, 0.4365], ["N", 0.1667, 0.3333, 0.4365], ["N", 0.3333, 0.6667, 0.4365], ["N", 0.3333, 0.1667, 0.4365], ["N", 0.5, 0.5, 0.4365], ["N", 0.6667, 0.8333, 0.4365], ["N", 0.5, 0.0, 0.4365], ["N", 0.6667, 0.3333, 0.4365], ["N", 0.8333, 0.6667, 0.4365], ["N", 0.8333, 0.1667, 0.4365], ["Ga", 0.0, 0.5, 0.393], ["Ga", 0.1667, 0.8333, 0.393], ["Ga", 0.0, 0.0, 0.393], ["Ga", 0.1667, 0.3333, 0.393], ["Ga", 0.3333, 0.6667, 0.393], ["Ga", 0.3333, 0.1667, 0.393], ["Ga", 0.5, 0.5, 0.393], ["Ga", 0.6667, 0.8333, 0.393], ["Ga", 0.5, 0.0, 0.393], ["Ga", 0.6667, 0.3333, 0.393], ["Ga", 0.8333, 0.6667, 0.393], ["Ga", 0.8333, 0.1667, 0.393], ["N", 0.1667, 0.6667, 0.3788], ["N", 0.3333, 1.0, 0.3788], ["N", 0.1667, 0.1667, 0.3788], ["N", 0.3333, 0.5, 0.3788], ["N", 0.5, 0.8333, 0.3788], ["N", 0.5, 0.3333, 0.3788], ["N", 0.6667, 0.6667, 0.3788], ["N", 0.8333, 1.0, 0.3788], ["N", 0.6667, 0.1667, 0.3788], ["N", 0.8333, 0.5, 0.3788], ["N", 0.0, 0.8333, 0.3788], ["N", 1.0, 0.3333, 0.3788], ["H", 0.3333, 1.0, 0.3561], ["H", 0.1667, 0.1667, 0.3561], ["H", 0.3333, 0.5, 0.3561], ["H", 0.5, 0.8333, 0.3561], ["H", 0.6667, 0.6667, 0.3561], ["H", 0.6667, 0.1667, 0.3561], ["H", 0.8333, 0.5, 0.3561], ["H", 0.0, 0.8333, 0.3561], ["H", 1.0, 0.3333, 0.3561], ["Ga", 0.9995, 0.4927, 0.0005], ["Ga", 0.1645, 0.8288, 0.0007], ["Ga", 0.0027, 0.0004, 0.9993], ["Ga", 0.1675, 0.3305, 0.003], ["Ga", 0.3357, 0.6646, 0.9991], ["Ga", 0.3376, 0.1663, 0.9991], ["Ga", 0.4994, 0.4936, 0.999], ["Ga", 0.6658, 0.832, 0.0002], ["Ga", 0.4987, 0.9981, 0.9986], ["Ga", 0.6699, 0.3306, 0.0022], ["Ga", 0.8326, 0.6656, 0.0009], ["Ga", 0.8276, 0.1611, 0.0017], ["N", 0.1666, 0.6614, 0.0137], ["N", 0.3317, 0.9979, 0.0136], ["N", 0.1707, 0.1635, 0.0145], ["N", 0.3371, 0.4999, 0.0145], ["N", 0.4996, 0.8322, 0.0138], ["N", 0.5012, 0.33, 0.0144], ["N", 0.6641, 0.6639, 0.0138], ["N", 0.8339, 0.9965, 0.0142], ["N", 0.6618, 0.1608, 0.0156], ["N", 0.8368, 0.5001, 0.0146], ["N", 0.9995, 0.8332, 0.0143], ["N", 0.997, 0.3275, 0.015], ["Ga", 0.167, 0.6659, 0.0575], ["Ga", 0.3337, 0.0003, 0.0573], ["Ga", 0.1674, 0.1655, 0.0579], ["Ga", 0.3349, 0.501, 0.0578], ["Ga", 0.4999, 0.8335, 0.0574], ["Ga", 0.4996, 0.3329, 0.0578], ["Ga", 0.666, 0.6662, 0.0575], ["Ga", 0.8337, 0.9993, 0.0577], ["Ga", 0.6654, 0.1653, 0.0584], ["Ga", 0.8342, 0.5004, 0.0581], ["Ga", 0.0001, 0.8338, 0.0577], ["Ga", 0.9994, 0.3328, 0.0584], ["N", 0.0, 0.5, 0.072], ["N", 0.1667, 0.8333, 0.072], ["N", 0.0, 0.0, 0.072], ["N", 0.1667, 0.3333, 0.072], ["N", 0.3333, 0.6667, 0.072], ["N", 0.3333, 0.1667, 0.072], ["N", 0.5, 0.5, 0.072], ["N", 0.6667, 0.8333, 0.072], ["N", 0.5, 0.0, 0.072], ["N", 0.6667, 0.3333, 0.072], ["N", 0.8333, 0.6667, 0.072], ["N", 0.8333, 0.1667, 0.072], ["Ga", 0.0, 0.5, 0.1155], ["Ga", 0.1667, 0.8333, 0.1155], ["Ga", 0.0, 0.0, 0.1155], ["Ga", 0.1667, 0.3333, 0.1155], ["Ga", 0.3333, 0.6667, 0.1155], ["Ga", 0.3333, 0.1667, 0.1155], ["Ga", 0.5, 0.5, 0.1155], ["Ga", 0.6667, 0.8333, 0.1155], ["Ga", 0.5, 0.0, 0.1155], ["Ga", 0.6667, 0.3333, 0.1155], ["Ga", 0.8333, 0.6667, 0.1155], ["Ga", 0.8333, 0.1667, 0.1155], ["N", 0.1667, 0.6667, 0.1298], ["N", 0.3333, 1.0, 0.1298], ["N", 0.1667, 0.1667, 0.1298], ["N", 0.3333, 0.5, 0.1298], ["N", 0.5, 0.8333, 0.1298], ["N", 0.5, 0.3333, 0.1298], ["N", 0.6667, 0.6667, 0.1298], ["N", 0.8333, 1.0, 0.1298], ["N", 0.6667, 0.1667, 0.1298], ["N", 0.8333, 0.5, 0.1298], ["N", 0.0, 0.8333, 0.1298], ["N", 1.0, 0.3333, 0.1298], ["Ga", 0.1667, 0.6667, 0.1733], ["Ga", 0.3333, 1.0, 0.1733], ["Ga", 0.1667, 0.1667, 0.1733], ["Ga", 0.3333, 0.5, 0.1733], ["Ga", 0.5, 0.8333, 0.1733], ["Ga", 0.5, 0.3333, 0.1733], ["Ga", 0.6667, 0.6667, 0.1733], ["Ga", 0.8333, 1.0, 0.1733], ["Ga", 0.6667, 0.1667, 0.1733], ["Ga", 0.8333, 0.5, 0.1733], ["Ga", 0.0, 0.8333, 0.1733], ["Ga", 1.0, 0.3333, 0.1733], ["N", 0.0, 0.5, 0.1875], ["N", 0.1667, 0.8333, 0.1875], ["N", 0.0, 0.0, 0.1875], ["N", 0.1667, 0.3333, 0.1875], ["N", 0.3333, 0.6667, 0.1875], ["N", 0.3333, 0.1667, 0.1875], ["N", 0.5, 0.5, 0.1875], ["N", 0.6667, 0.8333, 0.1875], ["N", 0.5, 0.0, 0.1875], ["N", 0.6667, 0.3333, 0.1875], ["N", 0.8333, 0.6667, 0.1875], ["N", 0.8333, 0.1667, 0.1875], ["Ga", 0.0, 0.5, 0.2311], ["Ga", 0.1667, 0.8333, 0.2311], ["Ga", 0.0, 0.0, 0.2311], ["Ga", 0.1667, 0.3333, 0.2311], ["Ga", 0.3333, 0.6667, 0.2311], ["Ga", 0.3333, 0.1667, 0.2311], ["Ga", 0.5, 0.5, 0.2311], ["Ga", 0.6667, 0.8333, 0.2311], ["Ga", 0.5, 0.0, 0.2311], ["Ga", 0.6667, 0.3333, 0.2311], ["Ga", 0.8333, 0.6667, 0.2311], ["Ga", 0.8333, 0.1667, 0.2311], ["N", 0.1667, 0.6667, 0.2453], ["N", 0.3333, 1.0, 0.2453], ["N", 0.1667, 0.1667, 0.2453], ["N", 0.3333, 0.5, 0.2453], ["N", 0.5, 0.8333, 0.2453], ["N", 0.5, 0.3333, 0.2453], ["N", 0.6667, 0.6667, 0.2453], ["N", 0.8333, 1.0, 0.2453], ["N", 0.6667, 0.1667, 0.2453], ["N", 0.8333, 0.5, 0.2453], ["N", 0.0, 0.8333, 0.2453], ["N", 1.0, 0.3333, 0.2453], ["H", 0.3333, 1.0, 0.268], ["H", 0.1667, 0.1667, 0.268], ["H", 0.3333, 0.5, 0.268], ["H", 0.5, 0.8333, 0.268], ["H", 0.6667, 0.6667, 0.268], ["H", 0.6667, 0.1667, 0.268], ["H", 0.8333, 0.5, 0.268], ["H", 0.0, 0.8333, 0.268], ["H", 1.0, 0.3333, 0.268], ["Lu", 0.0639, 0.3156, 0.8726], ["O", 0.8355, 0.8428, 0.7162], ["O", 0.6703, 0.9664, 0.8984], ["O", 0.9973, 0.0056, 0.6657], ["O", 0.0555, 0.5157, 0.7877], ["Lu", 0.6375, 0.1584, 0.693], ["Lu", 0.1216, 0.1962, 0.7493], ["O", 0.8307, 0.668, 0.9599], ["O", 0.3403, 0.66, 0.9576], ["O", 0.1624, 0.8911, 0.8453], ["O", 0.0195, 0.296, 0.8222], ["O", 0.7027, 0.4124, 0.836], ["Lu", 0.8066, 0.5611, 0.871], ["O", 0.63, 0.1961, 0.9077], ["O", 0.3239, 0.3492, 0.7238], ["Lu", 0.8419, 0.0155, 0.9339], ["Lu", 0.3541, 0.9478, 0.8146], ["O", 0.6356, 0.7589, 0.7739], ["O", 0.8434, 0.7656, 0.8548], ["O", 0.1872, 0.0381, 0.9047], ["O", 0.7945, 0.1469, 0.9614], ["O", 0.8204, 0.6702, 0.6648], ["Lu", 0.4883, 0.8313, 0.9303], ["Lu", 0.8018, 0.1765, 0.7531], ["O", 0.2621, 0.3717, 0.9024], ["Lu", 0.0001, 0.3532, 0.6914], ["O", 0.0127, 0.6875, 0.7168], ["O", 0.9635, 0.916, 0.8052], ["O", 0.3536, 0.1749, 0.9551], ["O", 0.6693, 0.0154, 0.7223], ["O", 0.8649, 0.6493, 0.7738], ["Lu", 0.2988, 0.9667, 0.9328], ["Lu", 0.4431, 0.5077, 0.7596], ["Lu", 0.8464, 0.5268, 0.6912], ["O", 0.3814, 0.1267, 0.7873], ["Lu", 0.5549, 0.3331, 0.931], ["O", 0.8181, 0.4673, 0.9124], ["Lu", 0.1353, 0.6534, 0.749], ["O", 0.3349, 0.762, 0.834], ["O", 0.7483, 0.291, 0.7833], ["Hf", 0.4259, 0.4883, 0.8719], ["O", 0.1204, 0.0064, 0.7436], ["Hf", 0.6937, 0.8127, 0.8726], ["O", 0.0121, 0.0292, 0.9583], ["O", 0.8276, 0.8404, 0.9072], ["Hf", 0.5142, 0.2895, 0.8177], ["O", 0.6498, 0.4939, 0.7174], ["O", 0.0222, 0.7398, 0.8947], ["Hf", 0.6486, 0.1053, 0.8708], ["Hf", 0.3138, 0.0178, 0.7473], ["Hf", 0.0389, 0.9175, 0.8749], ["O", 0.281, 0.028, 0.7013], ["Lu", 0.5177, 0.7778, 0.8128], ["O", 0.5949, 0.4916, 0.8965], ["Lu", 0.0123, 0.7553, 0.8096], ["O", 0.3568, 0.6291, 0.7798], ["O", 0.4925, 0.0058, 0.6634], ["O", 0.1048, 0.5169, 0.8947], ["O", 0.9653, 0.1862, 0.7203], ["O", 0.519, 0.477, 0.9583], ["Hf", 0.1982, 0.4731, 0.8058], ["O", 0.6648, 0.8346, 0.958], ["Lu", 0.8506, 0.8397, 0.7646], ["Lu", 0.4649, 0.3104, 0.699], ["Lu", 0.0498, 0.8884, 0.697], ["O", 0.9608, 0.2369, 0.916], ["Lu", 0.9803, 0.6463, 0.9366], ["O", 0.1782, 0.3347, 0.9629], ["Lu", 0.3119, 0.849, 0.6839], ["O", 0.5184, 0.1174, 0.841], ["O", 0.4827, 0.4874, 0.667], ["O", 0.5515, 0.4196, 0.7822], ["Lu", 0.7246, 0.4427, 0.7582], ["O", 0.4891, 0.6512, 0.7207], ["O", 0.4106, 0.337, 0.8454], ["O", 0.2413, 0.3523, 0.7813], ["O", 0.1365, 0.821, 0.6614], ["O", 0.8174, 0.1721, 0.6658], ["O", 0.9058, 0.0823, 0.7736], ["O", 0.194, 0.8408, 0.7791], ["O", 0.6969, 0.9501, 0.8403], ["Lu", 0.1846, 0.7068, 0.8697], ["O", 0.5124, 0.1852, 0.7286], ["Lu", 0.5163, 0.8323, 0.7467], ["O", 0.2591, 0.4838, 0.8483], ["Lu", 0.188, 0.486, 0.9344], ["O", 0.3332, 0.8434, 0.7312], ["O", 0.6926, 0.3289, 0.9618], ["Lu", 0.1854, 0.1918, 0.9339], ["O", 0.1501, 0.8144, 0.9598], ["O", 0.3401, 0.8458, 0.9021], ["O", 0.9685, 0.4862, 0.6624], ["O", 0.159, 0.3485, 0.6649], ["O", 0.6683, 0.8383, 0.665], ["Hf", 0.8252, 0.304, 0.9326], ["Lu", 0.6577, 0.6732, 0.6918], ["O", 0.4717, 0.9798, 0.9581], ["Lu", 0.8779, 0.3882, 0.8208], ["O", 0.5113, 0.9377, 0.7856], ["Lu", 0.8317, 0.0072, 0.6903], ["O", 0.9971, 0.4725, 0.9575], ["O", 0.5567, 0.6546, 0.8453], ["O", 0.1581, 0.5119, 0.7192], ["O", 0.5238, 0.6848, 0.9012], ["O", 0.8186, 0.3427, 0.7197], ["O", 0.3297, 0.6809, 0.664], ["Lu", 0.318, 0.5173, 0.6915], ["O", 0.9831, 0.5921, 0.8418], ["Lu", 0.6624, 0.6596, 0.935], ["Lu", 0.913, 0.0633, 0.8217], ["O", 0.6383, 0.3266, 0.6671], ["O", 0.0062, 0.0828, 0.865], ["O", 0.8334, 0.2534, 0.8609]]}, "structure_after_r2scan": {"lattice_angstrom": [[9.567, 5.524, 0.0], [-9.567, 5.524, 0.0], [0.0, 0.0, 44.959]], "sites_fractional": [["Ga", 0.9965, 0.5012, 0.6228], ["Ga", 0.1567, 0.83, 0.6219], ["Ga", 0.9971, 0.0002, 0.6252], ["Ga", 0.1645, 0.3374, 0.6249], ["Ga", 0.3314, 0.6696, 0.6238], ["Ga", 0.3298, 0.1651, 0.6162], ["Ga", 0.496, 0.5009, 0.6256], ["Ga", 0.6639, 0.8353, 0.6247], ["Ga", 0.5013, 0.0023, 0.623], ["Ga", 0.6642, 0.3352, 0.6259], ["Ga", 0.8301, 0.6693, 0.624], ["Ga", 0.8313, 0.1703, 0.6244], ["N", 0.1639, 0.6666, 0.6088], ["N", 0.3305, 0.9983, 0.609], ["N", 0.1639, 0.1688, 0.6102], ["N", 0.3321, 0.5019, 0.6101], ["N", 0.4991, 0.8355, 0.6093], ["N", 0.4976, 0.3346, 0.6103], ["N", 0.6613, 0.6662, 0.6102], ["N", 0.832, 0.0032, 0.6103], ["N", 0.6655, 0.1711, 0.6099], ["N", 0.8274, 0.5006, 0.6097], ["N", 0.9939, 0.8354, 0.6087], ["N", 0.9979, 0.3337, 0.6095], ["Ga", 0.1665, 0.666, 0.566], ["Ga", 0.3333, 0.9981, 0.5653], ["Ga", 0.1639, 0.1669, 0.5659], ["Ga", 0.3334, 0.5004, 0.5668], ["Ga", 0.5003, 0.8331, 0.5664], ["Ga", 0.5023, 0.336, 0.566], ["Ga", 0.666, 0.6669, 0.5669], ["Ga", 0.8328, 0.0003, 0.567], ["Ga", 0.6673, 0.1679, 0.5666], ["Ga", 0.8325, 0.5003, 0.5666], ["Ga", 0.9984, 0.8334, 0.566], ["Ga", 0.9995, 0.3332, 0.5665], ["N", 0.0, 0.5, 0.5521], ["N", 0.1667, 0.8333, 0.5521], ["N", 0.0, 0.0, 0.5521], ["N", 0.1667, 0.3333, 0.5521], ["N", 0.3333, 0.6667, 0.5521], ["N", 0.3333, 0.1667, 0.5521], ["N", 0.5, 0.5, 0.5521], ["N", 0.6667, 0.8333, 0.5521], ["N", 0.5, 0.0, 0.5521], ["N", 0.6667, 0.3333, 0.5521], ["N", 0.8333, 0.6667, 0.5521], ["N", 0.8333, 0.1667, 0.5521], ["Ga", 0.0, 0.5, 0.5085], ["Ga", 0.1667, 0.8333, 0.5085], ["Ga", 0.0, 0.0, 0.5085], ["Ga", 0.1667, 0.3333, 0.5085], ["Ga", 0.3333, 0.6667, 0.5085], ["Ga", 0.3333, 0.1667, 0.5085], ["Ga", 0.5, 0.5, 0.5085], ["Ga", 0.6667, 0.8333, 0.5085], ["Ga", 0.5, 0.0, 0.5085], ["Ga", 0.6667, 0.3333, 0.5085], ["Ga", 0.8333, 0.6667, 0.5085], ["Ga", 0.8333, 0.1667, 0.5085], ["N", 0.1667, 0.6667, 0.4943], ["N", 0.3333, 1.0, 0.4943], ["N", 0.1667, 0.1667, 0.4943], ["N", 0.3333, 0.5, 0.4943], ["N", 0.5, 0.8333, 0.4943], ["N", 0.5, 0.3333, 0.4943], ["N", 0.6667, 0.6667, 0.4943], ["N", 0.8333, 1.0, 0.4943], ["N", 0.6667, 0.1667, 0.4943], ["N", 0.8333, 0.5, 0.4943], ["N", 0.0, 0.8333, 0.4943], ["N", 1.0, 0.3333, 0.4943], ["Ga", 0.1667, 0.6667, 0.4508], ["Ga", 0.3333, 1.0, 0.4508], ["Ga", 0.1667, 0.1667, 0.4508], ["Ga", 0.3333, 0.5, 0.4508], ["Ga", 0.5, 0.8333, 0.4508], ["Ga", 0.5, 0.3333, 0.4508], ["Ga", 0.6667, 0.6667, 0.4508], ["Ga", 0.8333, 1.0, 0.4508], ["Ga", 0.6667, 0.1667, 0.4508], ["Ga", 0.8333, 0.5, 0.4508], ["Ga", 0.0, 0.8333, 0.4508], ["Ga", 1.0, 0.3333, 0.4508], ["N", 0.0, 0.5, 0.4365], ["N", 0.1667, 0.8333, 0.4365], ["N", 0.0, 0.0, 0.4365], ["N", 0.1667, 0.3333, 0.4365], ["N", 0.3333, 0.6667, 0.4365], ["N", 0.3333, 0.1667, 0.4365], ["N", 0.5, 0.5, 0.4365], ["N", 0.6667, 0.8333, 0.4365], ["N", 0.5, 0.0, 0.4365], ["N", 0.6667, 0.3333, 0.4365], ["N", 0.8333, 0.6667, 0.4365], ["N", 0.8333, 0.1667, 0.4365], ["Ga", 0.0, 0.5, 0.393], ["Ga", 0.1667, 0.8333, 0.393], ["Ga", 0.0, 0.0, 0.393], ["Ga", 0.1667, 0.3333, 0.393], ["Ga", 0.3333, 0.6667, 0.393], ["Ga", 0.3333, 0.1667, 0.393], ["Ga", 0.5, 0.5, 0.393], ["Ga", 0.6667, 0.8333, 0.393], ["Ga", 0.5, 0.0, 0.393], ["Ga", 0.6667, 0.3333, 0.393], ["Ga", 0.8333, 0.6667, 0.393], ["Ga", 0.8333, 0.1667, 0.393], ["N", 0.1667, 0.6667, 0.3788], ["N", 0.3333, 1.0, 0.3788], ["N", 0.1667, 0.1667, 0.3788], ["N", 0.3333, 0.5, 0.3788], ["N", 0.5, 0.8333, 0.3788], ["N", 0.5, 0.3333, 0.3788], ["N", 0.6667, 0.6667, 0.3788], ["N", 0.8333, 1.0, 0.3788], ["N", 0.6667, 0.1667, 0.3788], ["N", 0.8333, 0.5, 0.3788], ["N", 0.0, 0.8333, 0.3788], ["N", 1.0, 0.3333, 0.3788], ["H", 0.3333, 1.0, 0.3561], ["H", 0.1667, 0.1667, 0.3561], ["H", 0.3333, 0.5, 0.3561], ["H", 0.5, 0.8333, 0.3561], ["H", 0.6667, 0.6667, 0.3561], ["H", 0.6667, 0.1667, 0.3561], ["H", 0.8333, 0.5, 0.3561], ["H", 0.0, 0.8333, 0.3561], ["H", 1.0, 0.3333, 0.3561], ["Ga", 0.0031, 0.4945, 0.0004], ["Ga", 0.1674, 0.8305, 0.001], ["Ga", 0.0063, 0.0029, 0.9994], ["Ga", 0.171, 0.3325, 0.003], ["Ga", 0.3394, 0.6667, 0.9994], ["Ga", 0.3413, 0.1685, 0.9988], ["Ga", 0.5028, 0.4951, 0.9989], ["Ga", 0.669, 0.834, 0.0004], ["Ga", 0.5018, 0.9998, 0.9988], ["Ga", 0.6735, 0.3323, 0.0019], ["Ga", 0.836, 0.6672, 0.0009], ["Ga", 0.8305, 0.1628, 0.0018], ["N", 0.1697, 0.663, 0.0139], ["N", 0.3346, 0.9998, 0.0137], ["N", 0.1745, 0.1657, 0.0146], ["N", 0.3406, 0.5017, 0.0147], ["N", 0.5029, 0.8343, 0.0141], ["N", 0.5048, 0.3315, 0.0144], ["N", 0.6674, 0.6655, 0.0139], ["N", 0.8372, 0.9985, 0.0144], ["N", 0.6649, 0.1627, 0.0156], ["N", 0.8402, 0.5017, 0.0147], ["N", 0.0024, 0.8349, 0.0144], ["N", 0.0003, 0.3291, 0.0151], ["Ga", 0.1673, 0.666, 0.0575], ["Ga", 0.334, 0.0007, 0.0572], ["Ga", 0.1679, 0.1658, 0.0577], ["Ga", 0.3353, 0.5012, 0.0577], ["Ga", 0.5003, 0.8338, 0.0574], ["Ga", 0.5, 0.333, 0.0576], ["Ga", 0.6662, 0.6663, 0.0574], ["Ga", 0.8339, 0.9995, 0.0577], ["Ga", 0.6656, 0.1655, 0.0582], ["Ga", 0.8345, 0.5005, 0.0579], ["Ga", 0.0003, 0.834, 0.0576], ["Ga", 0.9997, 0.3329, 0.0582], ["N", 0.0, 0.5, 0.072], ["N", 0.1667, 0.8333, 0.072], ["N", 0.0, 0.0, 0.072], ["N", 0.1667, 0.3333, 0.072], ["N", 0.3333, 0.6667, 0.072], ["N", 0.3333, 0.1667, 0.072], ["N", 0.5, 0.5, 0.072], ["N", 0.6667, 0.8333, 0.072], ["N", 0.5, 0.0, 0.072], ["N", 0.6667, 0.3333, 0.072], ["N", 0.8333, 0.6667, 0.072], ["N", 0.8333, 0.1667, 0.072], ["Ga", 0.0, 0.5, 0.1155], ["Ga", 0.1667, 0.8333, 0.1155], ["Ga", 0.0, 0.0, 0.1155], ["Ga", 0.1667, 0.3333, 0.1155], ["Ga", 0.3333, 0.6667, 0.1155], ["Ga", 0.3333, 0.1667, 0.1155], ["Ga", 0.5, 0.5, 0.1155], ["Ga", 0.6667, 0.8333, 0.1155], ["Ga", 0.5, 0.0, 0.1155], ["Ga", 0.6667, 0.3333, 0.1155], ["Ga", 0.8333, 0.6667, 0.1155], ["Ga", 0.8333, 0.1667, 0.1155], ["N", 0.1667, 0.6667, 0.1298], ["N", 0.3333, 1.0, 0.1298], ["N", 0.1667, 0.1667, 0.1298], ["N", 0.3333, 0.5, 0.1298], ["N", 0.5, 0.8333, 0.1298], ["N", 0.5, 0.3333, 0.1298], ["N", 0.6667, 0.6667, 0.1298], ["N", 0.8333, 1.0, 0.1298], ["N", 0.6667, 0.1667, 0.1298], ["N", 0.8333, 0.5, 0.1298], ["N", 0.0, 0.8333, 0.1298], ["N", 1.0, 0.3333, 0.1298], ["Ga", 0.1667, 0.6667, 0.1733], ["Ga", 0.3333, 1.0, 0.1733], ["Ga", 0.1667, 0.1667, 0.1733], ["Ga", 0.3333, 0.5, 0.1733], ["Ga", 0.5, 0.8333, 0.1733], ["Ga", 0.5, 0.3333, 0.1733], ["Ga", 0.6667, 0.6667, 0.1733], ["Ga", 0.8333, 1.0, 0.1733], ["Ga", 0.6667, 0.1667, 0.1733], ["Ga", 0.8333, 0.5, 0.1733], ["Ga", 0.0, 0.8333, 0.1733], ["Ga", 1.0, 0.3333, 0.1733], ["N", 0.0, 0.5, 0.1875], ["N", 0.1667, 0.8333, 0.1875], ["N", 0.0, 0.0, 0.1875], ["N", 0.1667, 0.3333, 0.1875], ["N", 0.3333, 0.6667, 0.1875], ["N", 0.3333, 0.1667, 0.1875], ["N", 0.5, 0.5, 0.1875], ["N", 0.6667, 0.8333, 0.1875], ["N", 0.5, 0.0, 0.1875], ["N", 0.6667, 0.3333, 0.1875], ["N", 0.8333, 0.6667, 0.1875], ["N", 0.8333, 0.1667, 0.1875], ["Ga", 0.0, 0.5, 0.2311], ["Ga", 0.1667, 0.8333, 0.2311], ["Ga", 0.0, 0.0, 0.2311], ["Ga", 0.1667, 0.3333, 0.2311], ["Ga", 0.3333, 0.6667, 0.2311], ["Ga", 0.3333, 0.1667, 0.2311], ["Ga", 0.5, 0.5, 0.2311], ["Ga", 0.6667, 0.8333, 0.2311], ["Ga", 0.5, 0.0, 0.2311], ["Ga", 0.6667, 0.3333, 0.2311], ["Ga", 0.8333, 0.6667, 0.2311], ["Ga", 0.8333, 0.1667, 0.2311], ["N", 0.1667, 0.6667, 0.2453], ["N", 0.3333, 1.0, 0.2453], ["N", 0.1667, 0.1667, 0.2453], ["N", 0.3333, 0.5, 0.2453], ["N", 0.5, 0.8333, 0.2453], ["N", 0.5, 0.3333, 0.2453], ["N", 0.6667, 0.6667, 0.2453], ["N", 0.8333, 1.0, 0.2453], ["N", 0.6667, 0.1667, 0.2453], ["N", 0.8333, 0.5, 0.2453], ["N", 0.0, 0.8333, 0.2453], ["N", 1.0, 0.3333, 0.2453], ["H", 0.3333, 1.0, 0.268], ["H", 0.1667, 0.1667, 0.268], ["H", 0.3333, 0.5, 0.268], ["H", 0.5, 0.8333, 0.268], ["H", 0.6667, 0.6667, 0.268], ["H", 0.6667, 0.1667, 0.268], ["H", 0.8333, 0.5, 0.268], ["H", 0.0, 0.8333, 0.268], ["H", 1.0, 0.3333, 0.268], ["Lu", 0.074, 0.3202, 0.8729], ["O", 0.8442, 0.8465, 0.7163], ["O", 0.6787, 0.9701, 0.8989], ["O", 0.0029, 0.0086, 0.6657], ["O", 0.0677, 0.5232, 0.7882], ["Lu", 0.6444, 0.1621, 0.6933], ["Lu", 0.1285, 0.2011, 0.7497], ["O", 0.8374, 0.6695, 0.9601], ["O", 0.3492, 0.665, 0.9582], ["O", 0.1753, 0.8954, 0.8453], ["O", 0.0313, 0.3024, 0.8228], ["O", 0.7131, 0.4144, 0.8368], ["Lu", 0.8162, 0.5658, 0.8713], ["O", 0.639, 0.1971, 0.9077], ["O", 0.3295, 0.3513, 0.7241], ["Lu", 0.8497, 0.0192, 0.9339], ["Lu", 0.3666, 0.9521, 0.8149], ["O", 0.6485, 0.7664, 0.7739], ["O", 0.8532, 0.7705, 0.8558], ["O", 0.1942, 0.0404, 0.905], ["O", 0.8013, 0.1499, 0.9616], ["O", 0.8241, 0.6703, 0.6647], ["Lu", 0.4964, 0.8362, 0.9301], ["Lu", 0.8041, 0.1762, 0.7539], ["O", 0.2727, 0.3773, 0.9029], ["Lu", 0.0056, 0.356, 0.6923], ["O", 0.0237, 0.6947, 0.7164], ["O", 0.9724, 0.9199, 0.8061], ["O", 0.3599, 0.1778, 0.9554], ["O", 0.6753, 0.0173, 0.7221], ["O", 0.8778, 0.656, 0.7736], ["Lu", 0.3036, 0.9685, 0.9331], ["Lu", 0.4519, 0.5088, 0.7599], ["Lu", 0.8542, 0.5318, 0.6917], ["O", 0.3931, 0.1312, 0.7875], ["Lu", 0.5661, 0.3368, 0.9305], ["O", 0.8242, 0.4693, 0.9127], ["Lu", 0.1417, 0.6586, 0.7492], ["O", 0.3502, 0.7685, 0.8346], ["O", 0.7589, 0.2981, 0.7837], ["Hf", 0.4359, 0.4939, 0.8722], ["O", 0.127, 0.0108, 0.7443], ["Hf", 0.7035, 0.8167, 0.873], ["O", 0.0192, 0.034, 0.9589], ["O", 0.834, 0.8426, 0.9082], ["Hf", 0.5252, 0.2937, 0.8185], ["O", 0.6558, 0.4961, 0.7179], ["O", 0.0315, 0.745, 0.8947], ["Hf", 0.6595, 0.1086, 0.8706], ["Hf", 0.322, 0.0228, 0.748], ["Hf", 0.0513, 0.9228, 0.8744], ["O", 0.2901, 0.036, 0.7017], ["Lu", 0.5325, 0.7833, 0.8131], ["O", 0.6059, 0.4983, 0.8969], ["Lu", 0.0232, 0.76, 0.8097], ["O", 0.3707, 0.6339, 0.7807], ["O", 0.4975, 0.0087, 0.6636], ["O", 0.1118, 0.5207, 0.8953], ["O", 0.9705, 0.1876, 0.7207], ["O", 0.5276, 0.4796, 0.9586], ["Hf", 0.2097, 0.4796, 0.8061], ["O", 0.6711, 0.8384, 0.9585], ["Lu", 0.8627, 0.8472, 0.7648], ["Lu", 0.4676, 0.3089, 0.6994], ["Lu", 0.0587, 0.896, 0.6976], ["O", 0.9715, 0.2396, 0.9166], ["Lu", 0.9875, 0.6487, 0.9364], ["O", 0.1879, 0.3393, 0.9633], ["Lu", 0.3177, 0.8521, 0.6844], ["O", 0.5271, 0.1217, 0.8417], ["O", 0.4874, 0.4899, 0.6671], ["O", 0.5632, 0.4264, 0.7834], ["Lu", 0.7336, 0.4484, 0.7586], ["O", 0.4957, 0.6537, 0.7211], ["O", 0.4232, 0.3413, 0.8466], ["O", 0.2514, 0.357, 0.7818], ["O", 0.144, 0.8281, 0.6617], ["O", 0.8232, 0.1746, 0.6659], ["O", 0.9156, 0.0891, 0.7743], ["O", 0.2048, 0.8462, 0.7795], ["O", 0.7083, 0.9565, 0.8411], ["Lu", 0.1944, 0.71, 0.8697], ["O", 0.5214, 0.1892, 0.7291], ["Lu", 0.5244, 0.8355, 0.7469], ["O", 0.2697, 0.4891, 0.8488], ["Lu", 0.1989, 0.491, 0.9345], ["O", 0.3409, 0.8473, 0.7317], ["O", 0.701, 0.332, 0.9619], ["Lu", 0.1922, 0.1955, 0.9335], ["O", 0.1552, 0.8166, 0.9603], ["O", 0.3457, 0.848, 0.9028], ["O", 0.9728, 0.4877, 0.6627], ["O", 0.1643, 0.3528, 0.6652], ["O", 0.6741, 0.8395, 0.6652], ["Hf", 0.8339, 0.3061, 0.9324], ["Lu", 0.6643, 0.6754, 0.6925], ["O", 0.4769, 0.9823, 0.9585], ["Lu", 0.89, 0.3937, 0.8211], ["O", 0.5273, 0.9446, 0.7859], ["Lu", 0.8372, 0.0097, 0.6906], ["O", 0.0057, 0.4759, 0.9578], ["O", 0.5682, 0.6592, 0.8458], ["O", 0.165, 0.5152, 0.7198], ["O", 0.5305, 0.6883, 0.9016], ["O", 0.8257, 0.3467, 0.7199], ["O", 0.3341, 0.6834, 0.6643], ["Lu", 0.3246, 0.5205, 0.692], ["O", 0.9931, 0.5968, 0.8421], ["Lu", 0.6694, 0.6632, 0.9352], ["Lu", 0.9232, 0.069, 0.8223], ["O", 0.6423, 0.3285, 0.6672], ["O", 0.0169, 0.088, 0.8655], ["O", 0.8441, 0.2577, 0.8616]]}, "definitions": "The barrier for holes is the channel's valence edge less the insulator's, and that for electrons is the insulator's conduction edge less the channel's. By our own rule, the glass's valence edge passes over one filled level for every 20 anions, which in oxides usually puts it 0.2 to 0.7 eV under the highest, and with nitrogen can put it further. Its conduction edge passes over up to as many empty levels that are spread over fewer than ten atoms.", "notes_on_the_results": {"known_limit": "Against 12 measured cases on GaN and SiC, ten of this method's conduction edges were within about 0.8 eV, as often high as low. MgO's was about 3 eV too low, and that of an oxide of Al and Ti 1.5 eV too high. So a change in the barrier for electrons between insulators was no better than predicting none. "}, "run_times": ["r²SCAN and HSE06 on the channel's crystal (4 atoms): 11 s on 16 vCPUs (Intel Xeon).", "melt, quench and vibrations of the glass with PET-MAD, 6 runs (104 atoms): 2,492 to 2,646 s each on 4 vCPUs (AMD EPYC).", "r²SCAN relaxation of the glass in the DFT code, 6 runs (104 atoms): 141 to 782 s each on 16 vCPUs (AMD EPYC, Intel Xeon).", "levels of the glass in the DFT code, once with HSE06 and twice with dielectric-dependent PBE0, 6 runs (104 atoms): 577 to 1,160 s each on 16 vCPUs (AMD EPYC, Intel Xeon).", "melt and quench of the insulator on the channel with PET-MAD, 10 runs (281 atoms): 1,081 to 1,818 s each on 16 vCPUs (AMD EPYC).", "r²SCAN relaxation of the stack in the DFT code, 10 runs (371 atoms): 365 to 853 s each on 16 vCPUs (AMD EPYC, Intel Xeon)."]}